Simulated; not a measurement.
{"formula": "CdSn2O2BrCl", "space_group": "Cm", "property": "spin–orbit splittings at the band edges", "method": {"name": "r²SCAN with spin–orbit coupling", "program": "dft", "known_error": "In our tests on 11 semiconductors with no atom heavier than tellurium, r²SCAN's split-off energies were typically 5% under the measured ones (in Carrier and Wei, arXiv:cond-mat/0403409), while its gaps are usually too narrow, and its spin splittings have had only one test against measurement (Sakano et al., arXiv:1205.3005)."}, "notes": ["The bands, and so the gap, were made self-consistent with spin–orbit coupling, with no atom moved.", "Coordinates of k are in the reciprocal axes of the conventional cell.", "The remaining notes are on the crystal's structure and ground state.", "The gap of an oxide of Zn, Cd, In or tetravalent Sn in r²SCAN+rVV10 is often half the real one."], "values": {"r²SCAN_gap_without_the_coupling_eV": 2.39, "r²SCAN_gap_with_the_coupling_eV": 2.37, "valence_top_at": "near k = (0.99, 0.26, −0.49)", "conduction_bottom_at": "near k = (0.9, 0, −0.57)", "valence_spin_splitting_meV": 10, "conduction_spin_splitting_meV": 2}, "structure": {"cell": {"a": 12.541, "b": 3.683, "c": 8.18, "beta": 126.27}, "sites": [["Cd", "2a", 0, 0, 0], ["Sn", "2a", 0.1789, 0, 0.7738], ["Sn", "2a", 0.818, 0, 0.2153], ["O", "2a", 0.1997, 0, 0.0573], ["O", "2a", 0.7975, 0, 0.9346], ["Br", "2a", 0.4114, 0, 0.6929], ["Cl", "2a", 0.5767, 0, 0.277]], "relaxed_in": "r²SCAN+rVV10", "starting_structure": "a calculated one from the Open Quantum Materials Database"}, "ground_state": {"method": "r²SCAN+rVV10", "program": "dft", "energy_above_hull_meV_per_atom": 60, "magnetic_order": "none"}, "notes_on_the_results": {"notes": ["Without the coupling, neither edge is a threefold level that lies clear of the other bands, so no split-off energy is given.", "Spins at the valence edge: the band's two branches lie 9.6 meV apart. The edge is a valley away from the k-points at which time reversal makes them meet, so it has no linear coefficient. Of such points the band comes nearest to the edge at the zone-boundary point k = (1, 0, −0.5), 95 meV lower, near which its branches part by 2αk, with α of 0.09 eV Å roughly along [1 0 2] and next to nothing across it.", "Spins at the conduction edge: the band's two branches lie 1.5 meV apart. The edge lies 0.120 Å⁻¹ from the zone-boundary point k = (1, 0, −0.5), where time reversal makes them meet, and 39 meV lower than the band there. That is more than the splitting, so the edge has been moved by something else, and no linear coefficient describes it."]}, "run_times": {"this_property": ["r²SCAN single point, 2 runs (7 atoms): 8 s (60 k-points) and 18 s (240 k-points) on 4 vCPUs (Intel Xeon).", "r²SCAN single point with band energies, 4 runs (7 atoms, 60 k-points): from 13 s (bands at 30 k-points) to 27 s (bands at 139 k-points) on 4 vCPUs (Intel Xeon), summing to 72 s.", "r²SCAN+SOC single point with band energies (7 atoms, 60 k-points, with a search for the band edges over many further k-points): 24 s on 16 vCPUs (Intel Xeon).", "Together these used 13 vCPU-minutes."]}}